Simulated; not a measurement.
{"film": "hydrogenated amorphous silicon carbide (SiC:H) with 42% H", "gas": "CH₃OH", "bond": "Si–H", "reaction": "Si–H + CH₃OH → Si–OCH₃ + H₂", "method": "Plane-wave PAW DFT in VASP 6.6.1, at Γ, in fixed periodic cells with one molecule and no spin. The learned potential PET-MAD, with D3(BJ), proposed paths from each bond's roomiest sides, chose the bonds that DFT repeats, and chose the optimiser's steps. r²SCAN+rVV10 converged every minimum and saddle on its own forces at 400 eV, and relaxed down both sides of each saddle. Vibrations, and the energies that an outcome or a doubt quotes, are also at those settings. The other energies are single points at those structures, at 600 eV and with harder PAW datasets for most non-metals, in r²SCAN+rVV10, r²SCAN, rev-vdW-DF2 and PBE0-D3(BJ), of which the last three may prefer other structures. The top and the products were also tried as a triplet and with opposed spins, in r²SCAN+rVV10.", "cells": "The film is modelled by 5 periodic cells, with no surface, which were chosen from 12 for a low energy and a wide gap. Each was built from chosen groups, with no dangling bond, by Wooten, Winer and Weaire's bond switching on our own rough springs, at a chosen 1.95 g/cm³, so its chemistry is assumed, and a deposited film has more defects. The learned potential PET-MAD-S 1.6 then relaxed each, with or without a brief anneal, and kept whichever of 70 or more local disturbances lowered it, and r²SCAN+rVV10 relaxed it to zero stress. This record uses 3 of them, with their atoms relaxed again in VASP.", "atoms_in_a_cell": {"Si": 40, "C": 44, "H": 60}, "check_against_measurements": "These reactions missed our check against the literature, which is thin, and covers only H₂O and H₂ at Si–O, Ge–O, Si–Si and Si–N. With zero-point energies, r²SCAN+rVV10's lowest energies of reaction were 0.5 to 1.6 eV under four measured enthalpies, in silica, a sodium silicate and amorphous silicon, with one sign right. That mean error of 1.1 eV, or 530% of their size, misses both our first mark of 35% and the looser 0.3 eV that replaced it. Looking afterwards, we found each measured value between our lowest and typical ones, so these quickly made cells' most strained bonds are probably weaker than those that such measurements see. Only two of three measured orders were right, as H₂ came out harder to free from silicon than from its nitride. Two barriers met their mark of 25% on average, which says little: H₂'s release from silicon was 36% too high, and SiO₂'s typical barrier for H₂O matched a value that a model only extrapolates from the growth of cracks.", "known_errors": "In 14 such reactions of small molecules, all four functionals put the top too low against CCSD(T), by 0.16 to 0.23 eV on average (12 to 18%). So their agreement doesn't bound the error, and a rate may be 10³ to 10⁴ times too high at 25 °C, though tunnelling would raise the true one. Their energies of reaction were 0.03 to 0.05 eV off (4 to 8%). At 26 bonds in films, none of them a sulphide or selenide, our second DFT code agreed in r²SCAN+rVV10 to about 0.01 eV (1 to 2%). So did a 2×2×2 mesh, but for In₂O₃ and silicon's Si–Si, where it was 0.05 to 0.08 eV higher (3 to 13%). The search can miss the molecule's lowest pose near a bond, which leaves a barrier too low. The rest is by the learned potential. In a cell twice as wide, tops moved by 0.05 eV on average (3%) and products by 0.08 eV (13%), mostly down. The choice of random bonds leaves a typical value unsure by about 0.2 eV (11% of a top, and 27% of an energy of reaction), and a lowest value depends on these cells' few most strained bonds. In eight cases of silicon's compounds with no metal, a search with twice the effort moved no lowest or median top or energy of reaction by over 0.07 eV (7% of their mean size).", "definitions": "The molecule H–Y splits across one of the film's bonds M–X, to give M–Y and X–H. Here M is Si, X is H, and Y is the molecule's O. Energies over the free gas include the strain of making room in a cell of fixed volume, which a surface would spare, and which can outweigh the bonds' own energies in a dense film or for a large molecule. The molecule reacts alone, inside the film. A second molecule, a surface, a charge or a radical can lower the barrier greatly. Other reactions, as where H goes to an atom that isn't bonded to M, weren't searched, and may be easier or end lower. These products too may lie lower once they have moved further apart. The top is the path's highest saddle, and the barrier counts from the lowest minimum found before it, which is usually the intact molecule near the bond or bound to M. Its way through the film to that minimum isn't included, and may be the slower step. The potential also proposed other forms of the molecule and of the products near the path's two ends, and the ways between those and the path weren't followed. The energy of reaction is that of the products' lowest form found, with the molecule that leaves taken to the gas. Where the film relaxed lower once the gas was taken away, energies count from that. Rates are for one bond, by harmonic transition-state theory, with no tunnelling or back reaction. Only the molecule, M, X and X's own H vibrate, none more softly than 60 cm⁻¹. A prefactor goes with the barrier as given, and so holds the zero-point term. The rate at 1 bar is the rate once there times the chance that a molecule is there, in equilibrium with an ideal gas, and free energies have each gas at 1 bar. The film needn't last at these temperatures.", "search": "The cells have 54 such bonds. The potential searched 24 at random, and 24 more whose tops or products were their cell's lowest in a quicker look at the rest. At the random ones it found a saddle at 22, other bonds reacting too or instead at 1 and the molecule falling apart once it was put there at 1. Those counts aren't DFT's.", "summary_eV": {"the lowest top over the free gas": {"r²SCAN+rVV10": 1.08, "r²SCAN": 1.48, "rev-vdW-DF2": 1.11, "PBE0-D3(BJ)": 1.13}, "the barrier at the bond with the lowest top": {"r²SCAN+rVV10": 1.57, "r²SCAN": 1.59, "rev-vdW-DF2": 1.53, "PBE0-D3(BJ)": 1.58}, "the lowest energy of reaction": {"r²SCAN+rVV10": -1.08, "r²SCAN": -0.78, "rev-vdW-DF2": -0.99, "PBE0-D3(BJ)": -0.91}, "a typical top over the free gas": {"r²SCAN+rVV10": 2.49, "r²SCAN": 2.92, "rev-vdW-DF2": 2.5, "PBE0-D3(BJ)": 2.5, "note": "It's over 3 bonds."}, "a typical barrier": {"r²SCAN+rVV10": 2.3, "r²SCAN": 2.3, "rev-vdW-DF2": 2.17, "PBE0-D3(BJ)": 2.31, "note": "It's over 3 bonds."}, "a typical energy of reaction": {"r²SCAN+rVV10": -0.06, "r²SCAN": 0.27, "rev-vdW-DF2": 0.06, "PBE0-D3(BJ)": 0.02, "note": "It's over 3 bonds."}}, "methods_agree_on": {"the sign of the lowest energy of reaction": true, "the sign of a typical energy of reaction": false, "the order of the bonds' tops": true, "the order of their energies of reaction": true}, "bonds": [{"cell": 1, "atoms_M_and_X": [1, 90], "chosen_for": "being typical", "outcome": "The path has one saddle. The barrier counts from another minimum of the molecule's, which lies 0.26 eV under the path's start.", "over_the_free_gas_and_the_bare_film_eV": {"before the top": {"r²SCAN+rVV10": -0.05, "r²SCAN": 0.36, "rev-vdW-DF2": 0.08, "PBE0-D3(BJ)": -0.06}, "top": {"r²SCAN+rVV10": 2.45, "r²SCAN": 2.86, "rev-vdW-DF2": 2.45, "PBE0-D3(BJ)": 2.44}, "products": {"r²SCAN+rVV10": 0.04, "r²SCAN": 0.36, "rev-vdW-DF2": 0.14, "PBE0-D3(BJ)": 0.13}}, "barrier_eV": {"r²SCAN+rVV10": 2.5, "r²SCAN": 2.49, "rev-vdW-DF2": 2.37, "PBE0-D3(BJ)": 2.5}, "r²SCAN+rVV10": {"zero-point_energies_to_add_eV": {"before the top": 0.07, "top": -0.07, "products": -0.15}, "top's_imaginary_wavenumber_with_the_rest_of_the_film_held_per_cm": 886, "bare_film": {"M's_neighbours_Å": "H 1.48, C 1.84, C 1.88, C 1.95", "X's_neighbours_Å": "Si 1.48", "distances_Å": {"M–X": 1.48}, "Bader_charges": {"M": 2.71, "X": -0.67}, "gap_at_Γ_eV": {"r²SCAN+rVV10": 3.16, "PBE0-D3(BJ)": 4.57}}, "before the top": {"distances_Å": {"M–X": 1.47, "M–Y": 3.04, "Y–H": 0.97, "X–H": 2.75}, "Bader_charges": {"M": 2.72, "X": -0.67, "Y": -1.19, "H": 0.61}, "Y's_neighbours_Å": "H 0.97, C 1.42", "gap_at_Γ_eV": {"r²SCAN+rVV10": 3.12, "PBE0-D3(BJ)": 4.54}}, "top": {"distances_Å": {"M–X": 1.69, "M–Y": 1.95, "Y–H": 1.33, "X–H": 0.91}, "Bader_charges": {"M": 2.76, "X": -0.46, "Y": -1.3, "H": 0.38}, "gap_at_Γ_eV": {"r²SCAN+rVV10": 2.95, "PBE0-D3(BJ)": 4.36}}, "products": {"distances_Å": {"M–Y": 1.67}, "Bader_charges": {"M": 2.86, "Y": -1.39}, "Y's_neighbours_Å": "C 1.43, Si 1.67", "gap_at_Γ_eV": {"r²SCAN+rVV10": 3.16, "PBE0-D3(BJ)": 4.56}}, "atoms_about_M_at_the_top_Å": "Si(M) 0.00 0.00 0.00; H(X) 0.98 -0.95 -0.99; C 0.44 1.73 -0.46; H(H) 0.26 -0.97 -1.55; C -1.66 -0.59 0.82; O(Y) -0.93 -0.38 -1.67; C 1.43 -0.02 1.37; H -2.30 -0.11 0.06; H -0.11 2.04 -1.37; H 1.65 -1.04 1.70; Si 0.39 0.59 2.82; H 0.15 0.89 -2.79; Si -0.52 2.78 0.77; H 2.15 -2.03 0.16; C -2.24 -0.28 -2.18; H -0.05 -2.67 -1.90; H -3.01 -0.46 -1.42; H 3.14 -0.36 -1.42; H -2.41 0.73 -2.58; Si 0.41 -3.53 -0.79; H -2.52 -2.41 -1.08; C 2.09 -3.09 -0.11; C 3.07 0.55 -2.05; H -2.38 -1.02 -2.96; H 2.84 -3.26 -0.90; H 1.31 -2.41 -3.75", "rates": {"25 °C": {"log10_prefactor_per_s": 14.6, "log10_rate_once_there_per_s": -27.6, "log10_rate_at_1_bar_per_s": -36.9, "its_range_over_the_methods": [-43.8, -36.8], "free_energy_of_reaction_eV": 0.16}, "400 °C": {"log10_prefactor_per_s": 13.3, "log10_rate_once_there_per_s": -5.4, "log10_rate_at_1_bar_per_s": -14.4, "its_range_over_the_methods": [-17.5, -14.4], "free_energy_of_reaction_eV": 0.43}, "900 °C": {"log10_prefactor_per_s": 13.0, "log10_rate_once_there_per_s": 2.2, "log10_rate_at_1_bar_per_s": -6.5, "its_range_over_the_methods": [-8.2, -6.5], "free_energy_of_reaction_eV": 0.74}}}}, {"cell": 1, "atoms_M_and_X": [6, 102], "chosen_for": "being typical", "outcome": "The path has one saddle.", "over_the_free_gas_and_the_bare_film_eV": {"before the top": {"r²SCAN+rVV10": 0.06, "r²SCAN": 0.52, "rev-vdW-DF2": 0.19, "PBE0-D3(BJ)": 0.06}, "top": {"r²SCAN+rVV10": 2.56, "r²SCAN": 3.01, "rev-vdW-DF2": 2.54, "PBE0-D3(BJ)": 2.59}, "products": {"r²SCAN+rVV10": 0.25, "r²SCAN": 0.59, "rev-vdW-DF2": 0.32, "PBE0-D3(BJ)": 0.32}}, "barrier_eV": {"r²SCAN+rVV10": 2.5, "r²SCAN": 2.5, "rev-vdW-DF2": 2.35, "PBE0-D3(BJ)": 2.53}, "r²SCAN+rVV10": {"zero-point_energies_to_add_eV": {"before the top": 0.09, "top": -0.08, "products": -0.15}, "top's_imaginary_wavenumber_with_the_rest_of_the_film_held_per_cm": 1119, "bare_film": {"M's_neighbours_Å": "H 1.48, C 1.95, Si 2.33, Si 2.40", "X's_neighbours_Å": "Si 1.48", "distances_Å": {"M–X": 1.48}, "Bader_charges": {"M": 1.09, "X": -0.66}, "gap_at_Γ_eV": {"r²SCAN+rVV10": 3.16, "PBE0-D3(BJ)": 4.57}}, "before the top": {"distances_Å": {"M–X": 1.49, "M–Y": 4.06, "Y–H": 0.97, "X–H": 2.59}, "Bader_charges": {"M": 1.03, "X": -0.66, "Y": -1.2, "H": 0.61}, "Y's_neighbours_Å": "H 0.97, C 1.41", "gap_at_Γ_eV": {"r²SCAN+rVV10": 3.19, "PBE0-D3(BJ)": 4.6}}, "top": {"distances_Å": {"M–X": 1.79, "M–Y": 2.01, "Y–H": 1.14, "X–H": 1.07}, "Bader_charges": {"M": 1.17, "X": -0.49, "Y": -1.24, "H": 0.47}, "gap_at_Γ_eV": {"r²SCAN+rVV10": 2.81, "PBE0-D3(BJ)": 4.17}}, "products": {"distances_Å": {"M–Y": 1.69}, "Bader_charges": {"M": 1.16, "Y": -1.39}, "Y's_neighbours_Å": "C 1.43, Si 1.69", "gap_at_Γ_eV": {"r²SCAN+rVV10": 3.0, "PBE0-D3(BJ)": 4.42}}, "atoms_about_M_at_the_top_Å": "Si(M) 0.00 0.00 0.00; H(X) 1.56 -0.72 0.50; C -0.76 -1.43 -1.13; O(Y) 0.28 -0.23 1.98; H(H) 1.25 -0.63 1.52; Si 1.63 0.87 -1.40; Si -1.69 1.72 0.07; H -0.46 1.72 1.96; H 1.40 -2.34 0.43; H -1.18 -1.52 2.11; Si -2.50 -0.70 -1.48; C -0.16 0.05 3.32; C 0.88 -3.28 0.52; C 3.17 1.36 -0.41; H 1.93 0.80 2.84; H -1.25 0.09 3.36; C -1.43 -2.55 2.32; H 0.25 1.00 3.68; H 0.19 -0.76 3.95; C 2.81 1.43 2.75; H 3.60 -2.24 0.26; H 3.41 -1.76 2.16", "rates": {"25 °C": {"log10_prefactor_per_s": 15.3, "log10_rate_once_there_per_s": -26.9, "log10_rate_at_1_bar_per_s": -38.6, "its_range_over_the_methods": [-46.3, -38.3], "free_energy_of_reaction_eV": 0.37}, "400 °C": {"log10_prefactor_per_s": 13.8, "log10_rate_once_there_per_s": -4.9, "log10_rate_at_1_bar_per_s": -15.2, "its_range_over_the_methods": [-18.5, -15.0], "free_energy_of_reaction_eV": 0.63}, "900 °C": {"log10_prefactor_per_s": 13.4, "log10_rate_once_there_per_s": 2.7, "log10_rate_at_1_bar_per_s": -6.9, "its_range_over_the_methods": [-8.9, -6.8], "free_energy_of_reaction_eV": 0.93}}}}, {"cell": 2, "atoms_M_and_X": [12, 94], "chosen_for": "being typical", "outcome": "The path has one saddle.", "over_the_free_gas_and_the_bare_film_eV": {"before the top": {"r²SCAN+rVV10": 0.56, "r²SCAN": 0.98, "rev-vdW-DF2": 0.73, "PBE0-D3(BJ)": 0.56}, "top": {"r²SCAN+rVV10": 2.46, "r²SCAN": 2.88, "rev-vdW-DF2": 2.52, "PBE0-D3(BJ)": 2.46}, "products": {"r²SCAN+rVV10": -0.47, "r²SCAN": -0.15, "rev-vdW-DF2": -0.29, "PBE0-D3(BJ)": -0.38}}, "barrier_eV": {"r²SCAN+rVV10": 1.9, "r²SCAN": 1.91, "rev-vdW-DF2": 1.79, "PBE0-D3(BJ)": 1.9}, "r²SCAN+rVV10": {"zero-point_energies_to_add_eV": {"before the top": 0.09, "top": -0.04, "products": -0.14}, "top's_imaginary_wavenumber_with_the_rest_of_the_film_held_per_cm": 1082, "bare_film": {"M's_neighbours_Å": "H 1.49, C 1.84, C 1.86, C 1.88", "X's_neighbours_Å": "Si 1.49", "distances_Å": {"M–X": 1.49}, "Bader_charges": {"M": 2.76, "X": -0.67}, "gap_at_Γ_eV": {"r²SCAN+rVV10": 3.07, "PBE0-D3(BJ)": 4.47}}, "before the top": {"distances_Å": {"M–X": 1.5, "M–Y": 3.31, "Y–H": 0.97, "X–H": 2.06}, "Bader_charges": {"M": 2.76, "X": -0.67, "Y": -1.19, "H": 0.61}, "Y's_neighbours_Å": "H 0.97, C 1.42", "gap_at_Γ_eV": {"r²SCAN+rVV10": 3.08, "PBE0-D3(BJ)": 4.45}}, "top": {"distances_Å": {"M–X": 1.76, "M–Y": 1.88, "Y–H": 1.11, "X–H": 1.11}, "Bader_charges": {"M": 2.81, "X": -0.54, "Y": -1.31, "H": 0.52}, "gap_at_Γ_eV": {"r²SCAN+rVV10": 3.07, "PBE0-D3(BJ)": 4.44}}, "products": {"distances_Å": {"M–Y": 1.64}, "Bader_charges": {"M": 2.92, "Y": -1.4}, "Y's_neighbours_Å": "C 1.41, Si 1.64", "gap_at_Γ_eV": {"r²SCAN+rVV10": 3.06, "PBE0-D3(BJ)": 4.45}}, "atoms_about_M_at_the_top_Å": "Si(M) 0.00 0.00 0.00; H(X) -1.29 0.26 1.17; C 0.11 -1.82 0.31; O(Y) -1.69 0.26 -0.78; C 1.19 0.84 1.23; C 0.86 0.35 -1.69; H(H) -1.97 0.22 0.30; H 1.05 -0.65 -2.08; H 0.08 0.76 -2.33; H -0.47 2.50 -0.20; Si 0.38 2.61 1.02; Si 1.94 -2.08 0.65; C -2.27 -0.12 -2.02; H -1.77 -1.01 -2.36; H -1.13 1.53 2.51; Si -0.64 -2.39 1.97; C -0.51 -1.01 3.27; H -2.14 -2.52 -1.20; H -2.16 0.68 -2.76; H -1.44 -0.41 3.29; C -0.61 2.49 2.58; H -2.77 -2.27 0.76; H -2.18 2.47 -1.84; H -3.33 -0.35 -1.88; H -3.49 1.62 -1.04; C -3.19 2.58 -1.44; H -4.24 -1.37 0.62; H -3.77 -0.41 2.62", "rates": {"25 °C": {"log10_prefactor_per_s": 14.5, "log10_rate_once_there_per_s": -17.6, "log10_rate_at_1_bar_per_s": -37.6, "its_range_over_the_methods": [-44.7, -37.6], "free_energy_of_reaction_eV": -0.35}, "400 °C": {"log10_prefactor_per_s": 13.3, "log10_rate_once_there_per_s": -0.9, "log10_rate_at_1_bar_per_s": -14.7, "its_range_over_the_methods": [-17.9, -14.7], "free_energy_of_reaction_eV": -0.1}, "900 °C": {"log10_prefactor_per_s": 13.0, "log10_rate_once_there_per_s": 4.8, "log10_rate_at_1_bar_per_s": -6.7, "its_range_over_the_methods": [-8.5, -6.7], "free_energy_of_reaction_eV": 0.17}}}}, {"cell": 3, "atoms_M_and_X": [9, 100], "chosen_for": "a low top and low products", "outcome": "The path has one saddle. The barrier counts from another minimum of the molecule's, which lies 0.04 eV under the path's start.", "over_the_free_gas_and_the_bare_film_eV": {"before the top": {"r²SCAN+rVV10": -0.24, "r²SCAN": 0.16, "rev-vdW-DF2": -0.12, "PBE0-D3(BJ)": -0.19}, "top": {"r²SCAN+rVV10": 1.35, "r²SCAN": 1.74, "rev-vdW-DF2": 1.37, "PBE0-D3(BJ)": 1.44}, "products": {"r²SCAN+rVV10": -1.08, "r²SCAN": -0.78, "rev-vdW-DF2": -0.99, "PBE0-D3(BJ)": -0.91}}, "barrier_eV": {"r²SCAN+rVV10": 1.59, "r²SCAN": 1.58, "rev-vdW-DF2": 1.48, "PBE0-D3(BJ)": 1.63}, "r²SCAN+rVV10": {"zero-point_energies_to_add_eV": {"before the top": 0.07, "top": -0.07, "products": -0.18}, "top's_imaginary_wavenumber_with_the_rest_of_the_film_held_per_cm": 1000, "bare_film": {"M's_neighbours_Å": "H 1.50, C 1.87, C 1.91, C 1.91", "X's_neighbours_Å": "Si 1.50", "distances_Å": {"M–X": 1.5}, "Bader_charges": {"M": 2.7, "X": -0.67}, "gap_at_Γ_eV": {"r²SCAN+rVV10": 2.92, "PBE0-D3(BJ)": 4.32}}, "before the top": {"distances_Å": {"M–X": 1.5, "M–Y": 3.78, "Y–H": 0.97, "X–H": 2.2}, "Bader_charges": {"M": 2.71, "X": -0.67, "Y": -1.17, "H": 0.59}, "Y's_neighbours_Å": "H 0.97, C 1.42", "gap_at_Γ_eV": {"r²SCAN+rVV10": 2.94, "PBE0-D3(BJ)": 4.34}}, "top": {"distances_Å": {"M–X": 1.73, "M–Y": 1.93, "Y–H": 1.15, "X–H": 1.06}, "Bader_charges": {"M": 2.76, "X": -0.54, "Y": -1.26, "H": 0.47}, "gap_at_Γ_eV": {"r²SCAN+rVV10": 2.91, "PBE0-D3(BJ)": 4.31}}, "products": {"distances_Å": {"M–Y": 1.66}, "Bader_charges": {"M": 2.88, "Y": -1.38}, "Y's_neighbours_Å": "C 1.42, Si 1.66", "gap_at_Γ_eV": {"r²SCAN+rVV10": 2.94, "PBE0-D3(BJ)": 4.34}}, "atoms_about_M_at_the_top_Å": "Si(M) 0.00 0.00 0.00; H(X) 0.96 -1.26 -0.69; C -0.36 1.57 0.99; C -0.59 0.50 -1.74; H(H) 1.74 -0.56 -0.54; O(Y) 1.88 0.42 0.05; C -1.00 -1.48 0.81; H -0.86 1.56 -1.72; H 0.21 2.40 0.56; H -1.42 1.85 0.91; H 0.21 0.35 -2.47; H -0.11 1.52 2.05; H 1.69 2.02 -1.28; C 2.41 1.60 -0.57; Si -0.89 -2.85 -0.49; H 0.52 -3.21 -0.63; H 2.63 2.34 0.21; H -0.44 -2.22 -2.82; H 2.14 -3.00 -0.33; H 3.33 1.34 -1.09; H 3.53 -1.04 0.95; H 2.18 -1.57 -2.84; C 3.00 -3.36 -0.90; H 4.73 1.07 0.57", "rates": {"25 °C": {"log10_prefactor_per_s": 14.8, "log10_rate_once_there_per_s": -12.1, "log10_rate_at_1_bar_per_s": -17.9, "its_range_over_the_methods": [-24.6, -17.9], "free_energy_of_reaction_eV": -1.03}, "400 °C": {"log10_prefactor_per_s": 13.6, "log10_rate_once_there_per_s": 1.7, "log10_rate_at_1_bar_per_s": -5.7, "its_range_over_the_methods": [-8.6, -5.7], "free_energy_of_reaction_eV": -0.84}, "900 °C": {"log10_prefactor_per_s": 13.2, "log10_rate_once_there_per_s": 6.4, "log10_rate_at_1_bar_per_s": -1.2, "its_range_over_the_methods": [-2.9, -1.2], "free_energy_of_reaction_eV": -0.64}}}}, {"cell": 3, "atoms_M_and_X": [37, 87], "chosen_for": "a low top", "outcome": "The path has one saddle. The barrier counts from another minimum of the molecule's, which lies 0.08 eV under the path's start. That minimum was found close by in another search, which may not be among these runs.", "over_the_free_gas_and_the_bare_film_eV": {"before the top": {"r²SCAN+rVV10": -0.49, "r²SCAN": -0.11, "rev-vdW-DF2": -0.42, "PBE0-D3(BJ)": -0.45}, "top": {"r²SCAN+rVV10": 1.08, "r²SCAN": 1.48, "rev-vdW-DF2": 1.11, "PBE0-D3(BJ)": 1.13}, "products": {"r²SCAN+rVV10": -0.96, "r²SCAN": -0.66, "rev-vdW-DF2": -0.86, "PBE0-D3(BJ)": -0.83}}, "barrier_eV": {"r²SCAN+rVV10": 1.57, "r²SCAN": 1.59, "rev-vdW-DF2": 1.53, "PBE0-D3(BJ)": 1.58}, "r²SCAN+rVV10": {"zero-point_energies_to_add_eV": {"before the top": 0.05, "top": -0.07, "products": -0.18}, "top's_imaginary_wavenumber_with_the_rest_of_the_film_held_per_cm": 1020, "bare_film": {"M's_neighbours_Å": "H 1.49, C 1.86, C 1.90, C 1.92", "X's_neighbours_Å": "Si 1.49", "distances_Å": {"M–X": 1.49}, "Bader_charges": {"M": 2.72, "X": -0.67}, "gap_at_Γ_eV": {"r²SCAN+rVV10": 2.92, "PBE0-D3(BJ)": 4.32}}, "before the top": {"distances_Å": {"M–X": 1.49, "M–Y": 3.92, "Y–H": 0.97, "X–H": 4.21}, "Bader_charges": {"M": 2.72, "X": -0.66, "Y": -1.16, "H": 0.6}, "Y's_neighbours_Å": "H 0.97, C 1.42", "gap_at_Γ_eV": {"r²SCAN+rVV10": 2.92, "PBE0-D3(BJ)": 4.32}}, "top": {"distances_Å": {"M–X": 1.81, "M–Y": 1.84, "Y–H": 1.1, "X–H": 1.19}, "Bader_charges": {"M": 2.81, "X": -0.57, "Y": -1.32, "H": 0.54}, "gap_at_Γ_eV": {"r²SCAN+rVV10": 2.91, "PBE0-D3(BJ)": 4.3}}, "products": {"distances_Å": {"M–Y": 1.65}, "Bader_charges": {"M": 2.9, "Y": -1.38}, "Y's_neighbours_Å": "C 1.42, Si 1.65", "gap_at_Γ_eV": {"r²SCAN+rVV10": 2.91, "PBE0-D3(BJ)": 4.31}}, "atoms_about_M_at_the_top_Å": "Si(M) 0.00 0.00 0.00; H(X) -0.76 -0.38 1.60; O(Y) -1.43 -1.15 -0.18; C 0.42 -0.08 -1.84; C -0.69 1.77 0.16; C 1.68 -0.49 0.78; H(H) -1.51 -0.97 0.90; H -1.71 1.50 0.51; H -0.48 -0.03 -2.47; H 0.94 -1.00 -2.12; Si 2.65 1.11 0.75; C -2.49 -1.27 -1.14; H -2.06 -1.23 -2.14; Si 1.55 -1.19 2.56; H -3.22 -0.47 -1.00; H 0.25 2.11 2.74; H -2.98 -2.23 -0.99; H -0.89 -3.73 -0.98; H -0.18 -0.11 4.05; H -2.78 -2.83 0.95", "rates": {"25 °C": {"log10_prefactor_per_s": 14.0, "log10_rate_once_there_per_s": -12.6, "log10_rate_at_1_bar_per_s": -13.4, "its_range_over_the_methods": [-20.1, -13.4], "free_energy_of_reaction_eV": -0.89}, "400 °C": {"log10_prefactor_per_s": 12.8, "log10_rate_once_there_per_s": 1.0, "log10_rate_at_1_bar_per_s": -3.7, "its_range_over_the_methods": [-6.7, -3.7], "free_energy_of_reaction_eV": -0.69}, "900 °C": {"log10_prefactor_per_s": 12.5, "log10_rate_once_there_per_s": 5.7, "log10_rate_at_1_bar_per_s": -0.1, "its_range_over_the_methods": [-1.8, -0.1], "free_energy_of_reaction_eV": -0.47}}}}], "run_times": ["r²SCAN+rVV10 relaxation of the film alone, in VASP, 3 runs (144 atoms): 176 to 213 s each on 16 vCPUs (AMD EPYC, Intel Xeon).", "a search for the reaction's paths with the learned potential PET-MAD and D3(BJ), 3 runs (150 atoms): 4,436 to 7,069 s each on 8 vCPUs (AMD EPYC, Intel Xeon).", "r²SCAN+rVV10 search for the saddle and its two sides, in VASP, with the learned potential PET-MAD choosing the steps, 5 runs (150 atoms): 1,882 to 2,747 s each on 16 vCPUs (AMD EPYC).", "r²SCAN+rVV10 relaxation of the products, in VASP, with the learned potential PET-MAD choosing the steps, 10 runs (148 atoms): 170 to 272 s each on 16 vCPUs (AMD EPYC, Intel Xeon).", "single points in r²SCAN+rVV10, then rev-vdW-DF2, then r²SCAN, then PBE0-D3(BJ), in VASP, 20 runs (2 to 150 atoms): 162 to 1,670 s each on 16 vCPUs (AMD EPYC, Intel Xeon).", "r²SCAN+rVV10 vibrations of the reacting atoms, by finite differences, in VASP, 20 runs (144 to 150 atoms): 424 to 2,681 s each on 16 vCPUs (AMD EPYC, Intel Xeon).", "r²SCAN+rVV10 single points with no spin, opposed spins and as a triplet, in VASP, 10 runs (148 to 150 atoms): 371 to 655 s each on 16 vCPUs (AMD EPYC, Intel Xeon).", "r²SCAN+rVV10 relaxation of the film once the gas is taken out, in VASP, with the learned potential PET-MAD choosing the steps, 5 runs (144 atoms): 226 to 364 s each on 16 vCPUs (AMD EPYC, Intel Xeon).", "r²SCAN+rVV10 relaxation and vibrations of the free gas, in VASP, 2 runs (2 to 6 atoms): 198 to 964 s each on 16 vCPUs (AMD EPYC)."]}